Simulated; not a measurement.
{"formula": "SrIrBN", "space_group": "P4/nmm", "property": "relaxed structure and formation energy", "method": {"name": "r²SCAN", "program": "dft", "known_error": "On compounds other than oxides and halides in our tests, it missed measured formation enthalpies by 0.06 eV per atom and volumes by 1.6% on average. Its competing phases and elements may have used any of our builds. Put on one zero, their energies agreed within 0.13 meV per atom in nine of ten, but about one magnetic run in fifty ended in another state."}, "notes": ["A learned potential took the relaxation's first steps, and DFT finished it. No distortion of lower symmetry was looked for, except any that an order of spins or orbitals brings, so the crystal may be unstable against one.", "The values with spin–orbit coupling rest on a further run, with no atom moved. All the others leave it out.", "The hull is built from a list of measured and predicted phases of these elements, in the same method. Most of those were relaxed by a learned potential and then loosely by DFT, which in a few left the potential's cell as it was.", "In our tests the cohesive energies of 22 transition metals missed by 0.4 eV per atom on average, and a compound carries its elements' errors in proportion.", "The states at the Fermi level are averaged over about 0.1 eV.", "The formation energy is relative to fcc Sr (ferromagnetic in r²SCAN, unlike the real metal; the moments lower that metal by about 8 meV per Sr atom), fcc Ir, α-rhombohedral B and N₂ molecules.", "Our list of phases has no other structure of this formula, so none was compared."], "values": {"formation_energy_eV_per_atom": -0.884, "energy_above_hull_meV_per_atom": 75, "cohesive_energy_eV_per_atom": 5.86, "band_gap_eV": 0.0, "states_at_fermi_level_per_eV_per_atom": 0.38, "unenhanced_sommerfeld_coefficient_mJ_per_K2_per_mol_of_atoms": 0.89, "density_g_per_cm3": 8.82, "volume_Å3_per_atom": 14.34, "magnetic_order": "none", "formation_energy_with_spin_orbit_eV_per_atom": -0.881, "band_gap_with_spin_orbit_eV": 0.0, "states_at_fermi_level_with_spin_orbit_per_eV_per_atom": 0.41, "dimensions_of_bonding": 3, "is_polar": false, "nearest_neighbours_Å": {"B–N": 1.39, "Ir–B": 2.29, "Sr–N": 2.63}, "neighbours": {"Sr": "5 N (1 at 2.63 and 4 at 2.67 Å) [SrN₅ square pyramid]", "Ir": "4 B at 2.29 Å and 4 Ir at 2.67 Å [IrB₄ tetrahedron]", "B": "1 N at 1.39 Å and 4 Ir at 2.29 Å", "N": "1 B at 1.39 Å and 5 Sr (1 at 2.63 and 4 at 2.67 Å)"}, "shortest_distances_of_other_pairs_Å": {"Sr–Ir": 3.32, "Sr–Sr": 3.71}, "lowest_mixture_of_other_formulas": [{"formula": "Sr3B2N4", "space_group": "P2_12_12_1", "share_of_atoms": 0.375, "formation_energy_eV_per_atom": -1.288, "structure_is_from": "OQMD"}, {"formula": "SrIr2", "space_group": "P4_132", "share_of_atoms": 0.25, "formation_energy_eV_per_atom": -0.379, "structure_is_from": "our own calculations"}, {"formula": "SrIr2B2", "space_group": "Fddd", "share_of_atoms": 0.208, "formation_energy_eV_per_atom": -0.728, "structure_is_from": "the Materials Project"}, {"formula": "BN", "space_group": "P6_3/mmc", "share_of_atoms": 0.167, "formation_energy_eV_per_atom": -1.379, "structure_is_from": "the Materials Project"}], "energy_above_that_mixture_meV_per_atom": 75}, "structure": {"origin_choice": 2, "cell": {"a": 3.773, "c": 8.056}, "sites": [["Sr", "2c", 0.25, 0.25, 0.3397], ["Ir", "2a", 0.75, 0.25, 0], ["B", "2c", 0.25, 0.25, 0.8389], ["N", "2c", 0.25, 0.25, 0.6666]], "relaxed_in": "r²SCAN", "before_relaxation": {"source": "a calculated one from the Alexandria database", "space_group": "P4/nmm", "origin_choice": 2, "cell": {"a": 3.795, "c": 8.113}, "sites": [["Sr", "2c", 0.25, 0.25, 0.3386], ["Ir", "2a", 0.75, 0.25, 0], ["B", "2c", 0.25, 0.25, 0.8371], ["N", "2c", 0.25, 0.25, 0.6657]]}}, "notes_on_the_results": {"notes": ["Through its 5 N, Sr shares edges with 8 Sr, and corners with 4 Sr (Sr–N–Sr 178°). That count leaves out Ir and B.", "No lower state came from starting with parallel or opposed spins."]}, "run_times": {"relaxation_and_ground_state": ["The learned potential PET-MAD, first guess at the structure, which DFT may not use (8 atoms): 17 s on 4 vCPUs (AMD EPYC).", "r²SCAN single point, 9 runs: from 6 s (8 atoms, 294 k-points, light settings) to 20 s (16 atoms, 196 k-points, spin-polarised, light settings) on 4 vCPUs (AMD EPYC), summing to 89 s.", "r²SCAN single point, 2 runs (16 atoms, spin-polarised, light settings): 6 s (147 k-points) and 12 s (192 k-points) on 16 vCPUs (AMD EPYC).", "r²SCAN relaxation (8 atoms, 300 k-points, 6 steps): 15 s on 4 vCPUs (AMD EPYC).", "r²SCAN single point with band energies (8 atoms, 384 k-points, bands at 175 k-points): 13 s on 4 vCPUs (AMD EPYC).", "r²SCAN single point with density of states (8 atoms, 216 k-points, 1,728-point k-mesh for the density of states): 11 s on 4 vCPUs (AMD EPYC).", "r²SCAN+SOC single point with density of states (8 atoms, 216 k-points, 1,728-point k-mesh for the density of states): 15 s on 16 vCPUs (AMD EPYC).", "Together these used 18 vCPU-minutes."]}}